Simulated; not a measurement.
{"formula": "C20H16", "space_group": "P-1", "property": "band gap", "method": {"name": "HSE06, without phonons or spin–orbit coupling, but for the values that name the coupling", "program": "dft", "known_error": ""}, "notes": ["Coordinates of k are in the reciprocal axes of the conventional cell."], "structure": {"cell": {"a": 7.495, "b": 7.689, "c": 12.196, "alpha": 78.5, "beta": 72.27, "gamma": 74.22}, "sites": [["C", "2i", 0.0144, 0.1269, 0.1478], ["C", "2i", 0.0164, 0.7496, 0.5816], ["C", "2i", 0.0463, 0.2556, 0.5138], ["C", "2i", 0.0556, 0.124, 0.2366], ["C", "2i", 0.1008, 0.1242, 0.3413], ["C", "2i", 0.1905, 0.1172, 0.5467], ["C", "2i", 0.2018, 0.6272, 0.2014], ["C", "2i", 0.217, 0.654, 0.5878], ["C", "2i", 0.2148, 0.5156, 0.0192], ["C", "2i", 0.2469, 0.9855, 0.375], ["C", "2i", 0.2467, 0.6454, 0.0714], ["C", "2i", 0.2772, 0.9685, 0.4841], ["C", "2i", 0.2808, 0.2006, 0.831], ["C", "2i", 0.3004, 0.3311, 0.8635], ["C", "2i", 0.3192, 0.4826, 0.9058], ["C", "2i", 0.3528, 0.769, 0.9998], ["C", "2i", 0.3633, 0.7863, 0.5416], ["C", "2i", 0.3727, 0.4949, 0.2515], ["C", "2i", 0.4572, 0.7369, 0.8872], ["C", "2i", 0.4588, 0.5828, 0.8427], ["H", "2i", 0.0336, 0.641, 0.4295], ["H", "2i", 0.0202, 0.8636, 0.9321], ["H", "2i", 0.0734, 0.5719, 0.2402], ["H", "2i", 0.1238, 0.4244, 0.0705], ["H", "2i", 0.1709, 0.7609, 0.2295], ["H", "2i", 0.2218, 0.5955, 0.6765], ["H", "2i", 0.2208, 0.1151, 0.6284], ["H", "2i", 0.2678, 0.5424, 0.5347], ["H", "2i", 0.2611, 0.083, 0.8065], ["H", "2i", 0.3233, 0.8799, 0.3193], ["H", "2i", 0.3157, 0.385, 0.3115], ["H", "2i", 0.3705, 0.8796, 0.0358], ["H", "2i", 0.4073, 0.8057, 0.615], ["H", "2i", 0.4167, 0.5717, 0.3012], ["H", "2i", 0.443, 0.1784, 0.162], ["H", "2i", 0.4915, 0.7169, 0.4815]], "relaxed_in": "r²SCAN+rVV10", "starting_structure": "a measured one from the Crystallography Open Database"}, "values": {"band_gap_eV": 3.71, "gap_type": "direct", "valence_top_at": "zone-boundary point k = (0.5, 0, 0.5)", "conduction_bottom_at": "zone-boundary point k = (0.5, 0, 0.5)", "least_direct_gap_eV": 3.71, "band_gap_with_spin_orbit_eV": 3.71}, "ground_state": {"method": "r²SCAN+rVV10", "program": "dft", "energy_above_hull_meV_per_atom": 277, "band_gap_eV": 3.02, "magnetic_order": "none"}, "notes_on_the_results": {"notes": ["The conduction bands are as low at a point near k = (0.29, 0.15, 0.35), to within 0.01 eV.", "Spin–orbit coupling doesn't change the gap in r²SCAN on this structure, and so is taken not to change HSE06's.", "The remaining notes are on the crystal's structure and ground state.", "Its volume ends 5% smaller than in the measured structure from which it began. The calculation leaves out thermal and zero-point expansion."]}, "run_times": {"this_property": ["HSE06 single point with band energies (72 atoms, 12 k-points, bands at 7 k-points): 26 s on 32 vCPUs (Intel Xeon).", "r²SCAN single point, 2 runs (72 atoms): 6 s (18 k-points) and 13 s (75 k-points) on 16 vCPUs (AMD EPYC).", "r²SCAN single point with band energies, 3 runs (72 atoms, 18 k-points): from 9 s (bands at 15 k-points) to 21 s (bands at 47 k-points) on 16 vCPUs, summing to 44 s.", "r²SCAN+SOC single point with band energies (72 atoms, 18 k-points, with a search for the band edges over many further k-points): 25 s on 16 vCPUs (AMD EPYC).", "Together these used 37 vCPU-minutes.", "Of these, the runs added for a study of the band edges with spin–orbit coupling (methods run: r²SCAN, r²SCAN+SOC) used 23 vCPU-minutes.", "A calculation may also rest on runs that weren't added for it."]}}